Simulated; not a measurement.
{"formula": "PdAu2Bi6", "space_group": "P2_1/c", "property": "relaxed structure and formation energy", "method": {"name": "r²SCAN+rVV10", "program": "dft"}, "notes": ["The values with spin–orbit coupling rest on a further run, with no atom moved. All the others leave it out. In our tests on four compounds of Pb, formation energies lay 0.12 eV per atom below measured enthalpies on average without the coupling, and 0.03 below with it.", "The hull is built from a list of measured and predicted phases of these elements, in the same method. Most of those were relaxed by a learned potential and then loosely by DFT, which in a few left the potential's cell as it was.", "In our tests the cohesive energies of 22 transition metals missed by 0.4 eV per atom on average, and a compound carries its elements' errors in proportion.", "Without spin–orbit coupling, which lowers free atoms of Tl, Pb, Bi and Po, the cohesive energy is too high.", "The states at the Fermi level are averaged over about 0.1 eV.", "A label such as Bi1 counts that element's sites, in the structure's order.", "The formation energy is relative to fcc Pd (ferromagnetic in r²SCAN+rVV10, unlike the real metal; the moments lower that metal by about 10 meV per Pd atom), fcc Au and rhombohedral Bi.", "Our list of phases has no other structure of this formula, so none was compared."], "structure": {"cell": {"a": 7.295, "b": 6.756, "c": 11.898, "beta": 125.43}, "sites": [["Pd", "2a", 0, 0, 0], ["Au", "4e", 0.2872, 0.1523, 0.7692], ["Bi", "4e", 0.1303, 0.542, 0.7716], ["Bi", "4e", 0.2713, 0.6639, 0.0913], ["Bi", "4e", 0.3945, 0.1787, 0.062]], "relaxed_in": "r²SCAN+rVV10", "before_relaxation": {"source": "a calculated one from the Alexandria database", "space_group": "P2_1/c", "cell": {"a": 7.491, "b": 6.725, "c": 12.086, "beta": 125.43}, "sites": [["Pd", "2a", 0, 0, 0], ["Au", "4e", 0.2829, 0.1502, 0.7643], ["Bi", "4e", 0.1274, 0.5473, 0.77], ["Bi", "4e", 0.2785, 0.6665, 0.0906], ["Bi", "4e", 0.388, 0.1797, 0.0568]]}}, "values": {"formation_energy_eV_per_atom": -0.014, "energy_above_hull_meV_per_atom": 67, "cohesive_energy_eV_per_atom": 3.05, "band_gap_eV": 0.0, "states_at_fermi_level_per_eV_per_atom": 0.48, "unenhanced_sommerfeld_coefficient_mJ_per_K2_per_mol_of_atoms": 1.14, "density_g_per_cm3": 12.19, "volume_Å3_per_atom": 26.54, "magnetic_order": "none", "formation_energy_with_spin_orbit_eV_per_atom": 0.02, "band_gap_with_spin_orbit_eV": 0.0, "states_at_fermi_level_with_spin_orbit_per_eV_per_atom": 0.5, "dimensions_of_bonding": 3, "is_polar": false, "nearest_neighbours_Å": {"Pd–Bi": 2.79, "Au–Bi": 2.88}, "neighbours": {"Pd": "6 Bi (2 at 2.79 and 4 at 2.80 Å) [octahedron, angles 77 to 103°]", "Au": "7 Bi at 2.88 to 3.20 Å", "Bi1": "1 Pd at 2.80 Å, 2 Au at 2.88 and 2.89 Å and 3 Bi (1 at 3.40, 1 at 3.42 and 1 at 3.49 Å)", "Bi2": "1 Pd at 2.79 Å, 2 Au at 2.91 and 2.96 Å and 4 Bi at 3.36 to 3.49 Å", "Bi3": "1 Pd at 2.80 Å, 3 Au (1 at 3.00, 1 at 3.10 and 1 at 3.20 Å) and 3 Bi (1 at 3.36, 1 at 3.40 and 1 at 3.47 Å)"}, "shortest_distances_of_other_pairs_Å": {"Pd–Au": 3.52}, "lowest_mixture_of_other_formulas": [{"formula": "PdAuBi2", "space_group": "P-3m1", "share_of_atoms": 0.444, "formation_energy_eV_per_atom": -0.178, "structure_is_from": "OQMD"}, {"formula": "AuBi2", "space_group": "Pa-3", "share_of_atoms": 0.333, "formation_energy_eV_per_atom": -0.003, "structure_is_by_analogy": true}, {"formula": "Bi", "share_of_atoms": 0.222}], "energy_above_that_mixture_meV_per_atom": 67}, "notes_on_the_results": {"notes": ["DFT reaches this structure both by itself and after a learned potential has taken the relaxation's first steps. No distortion of lower symmetry was looked for, except any that an order of spins or orbitals brings, so the crystal may be unstable against one.", "No lower state came from starting with parallel spins."], "on_the_method": {"known_error": "On compounds with a large volume per atom in our tests, it missed measured formation enthalpies by 0.06 eV per atom and volumes by 1.7% on average. Its competing phases and elements may have used any of our builds. Put on one zero, their energies agreed within 0.13 meV per atom in nine of ten, but about one magnetic run in fifty ended in another state."}}, "run_times": {"relaxation_and_ground_state": ["The learned potential PET-MAD, first guess at the structure, which DFT may not use (18 atoms): 18 s on 4 vCPUs (AMD EPYC).", "r²SCAN+rVV10 single point, 6 runs (18 atoms): from 7 s (24 k-points, spin-polarised) to 28 s (200 k-points) on 16 vCPUs, summing to 94 s.", "r²SCAN+rVV10 relaxation, 3 runs (18 atoms): from 17 s (80 k-points, 7 steps) to 55 s (36 k-points, 10 steps) on 16 vCPUs, summing to 1.9 min.", "r²SCAN+rVV10 single point with band energies (18 atoms, 96 k-points, bands at 174 k-points): 84 s on 16 vCPUs (Intel Xeon).", "r²SCAN+rVV10 single point with density of states (18 atoms, 48 k-points, 384-point k-mesh for the density of states): 36 s on 16 vCPUs (Intel Xeon).", "r²SCAN+rVV10+SOC single point with density of states (18 atoms, 48 k-points, 384-point k-mesh for the density of states): 48 s on 16 vCPUs (AMD EPYC).", "Together these used 1.7 vCPU-hours."]}}